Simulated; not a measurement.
{"material": "amorphous Sn₀.₈La₀.₂O₁.₉ on 4H-SiC", "family": "amorphous insulators on GaN and silicon carbide", "design": {"channel": "4H-SiC", "host": "Sn", "guest": "La", "share": 0.2, "nitrogen": 0}, "what": "one periodic stack of amorphous Sn₀.₈La₀.₂O₁.₉ and 4H-SiC(0001), with two interfaces", "formula": "La6Sn24C120H24O69Si120", "method": "Quenched from the melt with the learned potential PET-MAD, and partly relaxed in r²SCAN with the channel's inner planes held. The barriers use this stack's line-up, HSE06 edges for the channel, and dielectric-dependent PBE0 edges for the vibrating glass. The channel is two mirrored halves, whose backs are capped with hydrogen and face each other across a gap.", "check_against_measurements": {"summary": "Barriers for holes were compared with 18 photoemission values from three groups, mostly of simple oxides on GaN. A change of insulator within one group's values was 0.63 eV off, against 1.03 eV for predicting no change, but among the metal oxides alone it was hardly better than predicting no change. Barriers for electrons failed the same check (1.6 eV off, no better than no change), and oxynitrides, the interface's own dipole and the other properties are unchecked.", "properties": {"barrier for holes": {"bar": "missed, with an error in a change of 0.63 eV, where 0.5 was allowed and predicting no change gives 1.03", "least_change_taken_as_resolved": "0.65 eV"}}, "failed": {"barrier for electrons": "an error in a change of 1.63 eV, against a bar of 0.50 and 1.60 for predicting no change"}}, "known_limit": "Against 12 measured cases on GaN and SiC, ten of this method's conduction edges were within about 0.8 eV, as often high as low. MgO's was about 3 eV too low, and that of an oxide of Al and Ti 1.5 eV too high. So a change in the barrier for electrons between insulators was no better than predicting none.", "caveats": ["By our own rule, a cell is partly crystallised if its cations' strongest Bragg peak is over half a perfect crystal's. Glassy ones have 0.15 to 0.4 of it, and some lie between.", "The hybrid's gaps of these glasses can miss those of real films by about 2 eV either way. Silica's is 9.9 eV against a measured 8.9 (Afanas'ev and Stesmans, 2000), and MgO's barriers on GaN are 2.3 eV for holes and 0.1 for electrons, against a measured 1.2 and 2.8 (Supardan and colleagues, 2019)."], "quench_ps": 13.8, "partly_crystallised": false, "strongest_bragg_peak_of_the_cations": 0.305, "barriers_ev": {"electrons": -1.329, "holes": 1.791}, "r2scan_gap_at_one_k_point_ev": 1.475, "largest_force_left_ev_angstrom": 0.16, "structure_from_learned_potential": {"lattice_angstrom": [[9.228, 5.328, 0.0], [-9.228, 5.328, 0.0], [0.0, 0.0, 43.178]], "sites_fractional": [["Si", 0.9973, 0.5, 0.6355], ["Si", 0.1655, 0.839, 0.6347], ["Si", 0.9968, 0.0021, 0.635], ["Si", 0.1656, 0.3365, 0.6327], ["Si", 0.3316, 0.6688, 0.6343], ["Si", 0.3292, 0.1719, 0.6356], ["Si", 0.5, 0.5025, 0.6343], ["Si", 0.6605, 0.8292, 0.6342], ["Si", 0.5011, 0.002, 0.6354], ["Si", 0.6633, 0.3349, 0.6364], ["Si", 0.8291, 0.6658, 0.6368], ["Si", 0.8337, 0.1763, 0.635], ["C", 0.1643, 0.6693, 0.6212], ["C", 0.3327, 0.0042, 0.621], ["C", 0.1626, 0.1669, 0.6195], ["C", 0.3346, 0.5044, 0.6196], ["C", 0.497, 0.8335, 0.6197], ["C", 0.4983, 0.3352, 0.6206], ["C", 0.6668, 0.667, 0.6196], ["C", 0.8293, 0.0022, 0.6215], ["C", 0.665, 0.1707, 0.6203], ["C", 0.8312, 0.5007, 0.6214], ["C", 0.9962, 0.8339, 0.6212], ["C", 1.0, 0.3383, 0.6191], ["Si", 0.1662, 0.667, 0.5767], ["Si", 0.3334, 0.001, 0.577], ["Si", 0.1659, 0.1662, 0.5763], ["Si", 0.3342, 0.5013, 0.5761], ["Si", 0.4994, 0.8333, 0.5763], ["Si", 0.4999, 0.3334, 0.5768], ["Si", 0.667, 0.6665, 0.5764], ["Si", 0.8326, 0.0005, 0.577], ["Si", 0.6663, 0.1677, 0.5768], ["Si", 0.8326, 0.4998, 0.5772], ["Si", 0.999, 0.8332, 0.5769], ["Si", 0.9995, 0.3343, 0.5761], ["C", 0.1667, 0.5, 0.5619], ["C", 0.3333, 0.8333, 0.5619], ["C", 0.1667, 1.0, 0.5619], ["C", 0.3333, 0.3333, 0.5619], ["C", 0.5, 0.6667, 0.5619], ["C", 0.5, 0.1667, 0.5619], ["C", 0.6667, 0.5, 0.5619], ["C", 0.8333, 0.8333, 0.5619], ["C", 0.6667, 1.0, 0.5619], ["C", 0.8333, 0.3333, 0.5619], ["C", 0.0, 0.6667, 0.5619], ["C", 0.0, 0.1667, 0.5619], ["Si", 0.1667, 0.5, 0.5181], ["Si", 0.3333, 0.8333, 0.5181], ["Si", 0.1667, 1.0, 0.5181], ["Si", 0.3333, 0.3333, 0.5181], ["Si", 0.5, 0.6667, 0.5181], ["Si", 0.5, 0.1667, 0.5181], ["Si", 0.6667, 0.5, 0.5181], ["Si", 0.8333, 0.8333, 0.5181], ["Si", 0.6667, 1.0, 0.5181], ["Si", 0.8333, 0.3333, 0.5181], ["Si", 0.0, 0.6667, 0.5181], ["Si", 0.0, 0.1667, 0.5181], ["C", 0.1667, 0.6667, 0.5034], ["C", 0.3333, 0.0, 0.5034], ["C", 0.1667, 0.1667, 0.5034], ["C", 0.3333, 0.5, 0.5034], ["C", 0.5, 0.8333, 0.5034], ["C", 0.5, 0.3333, 0.5034], ["C", 0.6667, 0.6667, 0.5034], ["C", 0.8333, 0.0, 0.5034], ["C", 0.6667, 0.1667, 0.5034], ["C", 0.8333, 0.5, 0.5034], ["C", 0.0, 0.8333, 0.5034], ["C", 0.0, 0.3333, 0.5034], ["Si", 0.1667, 0.6667, 0.4597], ["Si", 0.3333, 0.0, 0.4597], ["Si", 0.1667, 0.1667, 0.4597], ["Si", 0.3333, 0.5, 0.4597], ["Si", 0.5, 0.8333, 0.4597], ["Si", 0.5, 0.3333, 0.4597], ["Si", 0.6667, 0.6667, 0.4597], ["Si", 0.8333, 0.0, 0.4597], ["Si", 0.6667, 0.1667, 0.4597], ["Si", 0.8333, 0.5, 0.4597], ["Si", 0.0, 0.8333, 0.4597], ["Si", 0.0, 0.3333, 0.4597], ["C", 1.0, 0.5, 0.4453], ["C", 0.1667, 0.8333, 0.4453], ["C", 0.0, 0.0, 0.4453], ["C", 0.1667, 0.3333, 0.4453], ["C", 0.3333, 0.6667, 0.4453], ["C", 0.3333, 0.1667, 0.4453], ["C", 0.5, 0.5, 0.4453], ["C", 0.6667, 0.8333, 0.4453], ["C", 0.5, 1.0, 0.4453], ["C", 0.6667, 0.3333, 0.4453], ["C", 0.8333, 0.6667, 0.4453], ["C", 0.8333, 0.1667, 0.4453], ["Si", 1.0, 0.5, 0.4014], ["Si", 0.1667, 0.8333, 0.4014], ["Si", 0.0, 0.0, 0.4014], ["Si", 0.1667, 0.3333, 0.4014], ["Si", 0.3333, 0.6667, 0.4014], ["Si", 0.3333, 0.1667, 0.4014], ["Si", 0.5, 0.5, 0.4014], ["Si", 0.6667, 0.8333, 0.4014], ["Si", 0.5, 1.0, 0.4014], ["Si", 0.6667, 0.3333, 0.4014], ["Si", 0.8333, 0.6667, 0.4014], ["Si", 0.8333, 0.1667, 0.4014], ["C", 0.1667, 0.6667, 0.3868], ["C", 0.3333, 0.0, 0.3868], ["C", 0.1667, 0.1667, 0.3868], ["C", 0.3333, 0.5, 0.3868], ["C", 0.5, 0.8333, 0.3868], ["C", 0.5, 0.3333, 0.3868], ["C", 0.6667, 0.6667, 0.3868], ["C", 0.8333, 0.0, 0.3868], ["C", 0.6667, 0.1667, 0.3868], ["C", 0.8333, 0.5, 0.3868], ["C", 0.0, 0.8333, 0.3868], ["C", 0.0, 0.3333, 0.3868], ["H", 0.1667, 0.6667, 0.362], ["H", 0.3333, 0.0, 0.362], ["H", 0.1667, 0.1667, 0.362], ["H", 0.3333, 0.5, 0.362], ["H", 0.5, 0.8333, 0.362], ["H", 0.5, 0.3333, 0.362], ["H", 0.6667, 0.6667, 0.362], ["H", 0.8333, 0.0, 0.362], ["H", 0.6667, 0.1667, 0.362], ["H", 0.8333, 0.5, 0.362], ["H", 0.0, 0.8333, 0.362], ["H", 0.0, 0.3333, 0.362], ["Si", 0.0005, 0.497, 0.9981], ["Si", 0.1729, 0.8336, 0.0006], ["Si", 0.0064, 0.0024, 0.0002], ["Si", 0.165, 0.3355, 0.9996], ["Si", 0.3353, 0.6695, 0.9997], ["Si", 0.3336, 0.1671, 0.9993], ["Si", 0.5011, 0.4993, 0.9997], ["Si", 0.6637, 0.8264, 0.9988], ["Si", 0.5035, 0.0048, 0.0025], ["Si", 0.669, 0.3359, 0.9999], ["Si", 0.8376, 0.6688, 0.9988], ["Si", 0.8315, 0.167, 0.0003], ["C", 0.167, 0.6636, 0.0141], ["C", 0.3354, 0.0023, 0.0153], ["C", 0.1693, 0.1702, 0.0145], ["C", 0.3347, 0.5022, 0.0139], ["C", 0.5016, 0.8344, 0.0145], ["C", 0.5006, 0.3331, 0.014], ["C", 0.6678, 0.6652, 0.0144], ["C", 0.833, 0.9977, 0.0128], ["C", 0.669, 0.1701, 0.0156], ["C", 0.8366, 0.5011, 0.0139], ["C", 0.0051, 0.8355, 0.0144], ["C", 0.9983, 0.3322, 0.0146], ["Si", 0.1663, 0.6656, 0.058], ["Si", 0.3333, 0.0005, 0.0586], ["Si", 0.1673, 0.1674, 0.0581], ["Si", 0.3336, 0.5006, 0.0579], ["Si", 0.5002, 0.833, 0.0583], ["Si", 0.5001, 0.3333, 0.0579], ["Si", 0.667, 0.6664, 0.0579], ["Si", 0.8331, 0.9992, 0.0576], ["Si", 0.6674, 0.1678, 0.0587], ["Si", 0.8342, 0.5003, 0.0577], ["Si", 0.0009, 0.8336, 0.058], ["Si", 0.9995, 0.3334, 0.0581], ["C", 0.1667, 0.5, 0.0728], ["C", 0.3333, 0.8333, 0.0728], ["C", 0.1667, 1.0, 0.0728], ["C", 0.3333, 0.3333, 0.0728], ["C", 0.5, 0.6667, 0.0728], ["C", 0.5, 0.1667, 0.0728], ["C", 0.6667, 0.5, 0.0728], ["C", 0.8333, 0.8333, 0.0728], ["C", 0.6667, 1.0, 0.0728], ["C", 0.8333, 0.3333, 0.0728], ["C", 0.0, 0.6667, 0.0728], ["C", 0.0, 0.1667, 0.0728], ["Si", 0.1667, 0.5, 0.1166], ["Si", 0.3333, 0.8333, 0.1166], ["Si", 0.1667, 1.0, 0.1166], ["Si", 0.3333, 0.3333, 0.1166], ["Si", 0.5, 0.6667, 0.1166], ["Si", 0.5, 0.1667, 0.1166], ["Si", 0.6667, 0.5, 0.1166], ["Si", 0.8333, 0.8333, 0.1166], ["Si", 0.6667, 1.0, 0.1166], ["Si", 0.8333, 0.3333, 0.1166], ["Si", 0.0, 0.6667, 0.1166], ["Si", 0.0, 0.1667, 0.1166], ["C", 0.1667, 0.6667, 0.1312], ["C", 0.3333, 0.0, 0.1312], ["C", 0.1667, 0.1667, 0.1312], ["C", 0.3333, 0.5, 0.1312], ["C", 0.5, 0.8333, 0.1312], ["C", 0.5, 0.3333, 0.1312], ["C", 0.6667, 0.6667, 0.1312], ["C", 0.8333, 0.0, 0.1312], ["C", 0.6667, 0.1667, 0.1312], ["C", 0.8333, 0.5, 0.1312], ["C", 0.0, 0.8333, 0.1312], ["C", 0.0, 0.3333, 0.1312], ["Si", 0.1667, 0.6667, 0.175], ["Si", 0.3333, 0.0, 0.175], ["Si", 0.1667, 0.1667, 0.175], ["Si", 0.3333, 0.5, 0.175], ["Si", 0.5, 0.8333, 0.175], ["Si", 0.5, 0.3333, 0.175], ["Si", 0.6667, 0.6667, 0.175], ["Si", 0.8333, 0.0, 0.175], ["Si", 0.6667, 0.1667, 0.175], ["Si", 0.8333, 0.5, 0.175], ["Si", 0.0, 0.8333, 0.175], ["Si", 0.0, 0.3333, 0.175], ["C", 1.0, 0.5, 0.1894], ["C", 0.1667, 0.8333, 0.1894], ["C", 0.0, 0.0, 0.1894], ["C", 0.1667, 0.3333, 0.1894], ["C", 0.3333, 0.6667, 0.1894], ["C", 0.3333, 0.1667, 0.1894], ["C", 0.5, 0.5, 0.1894], ["C", 0.6667, 0.8333, 0.1894], ["C", 0.5, 1.0, 0.1894], ["C", 0.6667, 0.3333, 0.1894], ["C", 0.8333, 0.6667, 0.1894], ["C", 0.8333, 0.1667, 0.1894], ["Si", 1.0, 0.5, 0.2333], ["Si", 0.1667, 0.8333, 0.2333], ["Si", 0.0, 0.0, 0.2333], ["Si", 0.1667, 0.3333, 0.2333], ["Si", 0.3333, 0.6667, 0.2333], ["Si", 0.3333, 0.1667, 0.2333], ["Si", 0.5, 0.5, 0.2333], ["Si", 0.6667, 0.8333, 0.2333], ["Si", 0.5, 1.0, 0.2333], ["Si", 0.6667, 0.3333, 0.2333], ["Si", 0.8333, 0.6667, 0.2333], ["Si", 0.8333, 0.1667, 0.2333], ["C", 0.1667, 0.6667, 0.2479], ["C", 0.3333, 0.0, 0.2479], ["C", 0.1667, 0.1667, 0.2479], ["C", 0.3333, 0.5, 0.2479], ["C", 0.5, 0.8333, 0.2479], ["C", 0.5, 0.3333, 0.2479], ["C", 0.6667, 0.6667, 0.2479], ["C", 0.8333, 0.0, 0.2479], ["C", 0.6667, 0.1667, 0.2479], ["C", 0.8333, 0.5, 0.2479], ["C", 0.0, 0.8333, 0.2479], ["C", 0.0, 0.3333, 0.2479], ["H", 0.1667, 0.6667, 0.2726], ["H", 0.3333, 0.0, 0.2726], ["H", 0.1667, 0.1667, 0.2726], ["H", 0.3333, 0.5, 0.2726], ["H", 0.5, 0.8333, 0.2726], ["H", 0.5, 0.3333, 0.2726], ["H", 0.6667, 0.6667, 0.2726], ["H", 0.8333, 0.0, 0.2726], ["H", 0.6667, 0.1667, 0.2726], ["H", 0.8333, 0.5, 0.2726], ["H", 0.0, 0.8333, 0.2726], ["H", 0.0, 0.3333, 0.2726], ["Sn", 0.0733, 0.3909, 0.9254], ["Sn", 0.2666, 0.9776, 0.8641], ["O", 0.6135, 0.616, 0.7301], ["O", 0.3221, 0.1155, 0.8301], ["O", 0.8645, 0.2346, 0.9052], ["O", 0.7239, 0.6673, 0.8427], ["O", 0.6595, 0.3407, 0.6748], ["Sn", 0.7753, 0.5037, 0.7865], ["O", 0.0182, 0.012, 0.9622], ["O", 0.0839, 0.5267, 0.734], ["O", 0.6483, 0.8075, 0.9607], ["O", 0.5167, 0.0213, 0.9645], ["O", 0.5674, 0.0381, 0.9069], ["O", 0.1611, 0.8397, 0.6735], ["O", 0.8905, 0.9069, 0.7349], ["O", 0.3203, 0.1811, 0.673], ["O", 0.5706, 0.459, 0.7943], ["O", 0.7494, 0.4161, 0.8355], ["Sn", 0.0763, 0.2216, 0.8178], ["La", 0.8293, 0.9869, 0.927], ["O", 0.7015, 0.3409, 0.8934], ["Sn", 0.4341, 0.4435, 0.7587], ["Sn", 0.1815, 0.077, 0.9292], ["O", 0.8149, 0.667, 0.8951], ["O", 0.4479, 0.0787, 0.7681], ["Sn", 0.9169, 0.3452, 0.715], ["O", 0.3479, 0.6839, 0.9605], ["Sn", 0.6797, 0.4966, 0.8709], ["O", 0.5095, 0.9994, 0.6722], ["O", 0.9692, 0.1361, 0.7802], ["O", 0.3169, 0.1655, 0.8908], ["O", 0.0712, 0.8012, 0.8571], ["O", 0.1713, 0.3497, 0.6693], ["Sn", 0.6903, 0.2148, 0.9319], ["Sn", 0.9027, 0.842, 0.8634], ["O", 0.0081, 0.7178, 0.7247], ["O", 0.3597, 0.8575, 0.8619], ["O", 0.0133, 0.2236, 0.7199], ["O", 0.3321, 0.1632, 0.9614], ["Sn", 0.673, 0.496, 0.705], ["La", 0.4669, 0.1119, 0.7126], ["O", 0.101, 0.9074, 0.7791], ["O", 0.4809, 0.3303, 0.7274], ["Sn", 0.4741, 0.6165, 0.9325], ["O", 0.2478, 0.3761, 0.8414], ["Sn", 0.3899, 0.8768, 0.9331], ["O", 0.1947, 0.8332, 0.9632], ["O", 0.4918, 0.7822, 0.9081], ["O", 0.8198, 0.1667, 0.9621], ["Sn", 0.4832, 0.6558, 0.7018], ["Sn", 0.8003, 0.2757, 0.8596], ["Sn", 0.6069, 0.6759, 0.8078], ["O", 0.6567, 0.0871, 0.8423], ["Sn", 0.9101, 0.9251, 0.7814], ["O", 0.2854, 0.4982, 0.9083], ["La", 0.4867, 0.8767, 0.7768], ["O", 0.8425, 0.2005, 0.6717], ["O", 0.7068, 0.8829, 0.793], ["O", 0.6435, 0.8084, 0.6716], ["O", 0.4854, 0.7279, 0.8373], ["O", 0.0033, 0.4905, 0.9596], ["Sn", 0.2974, 0.3418, 0.8831], ["O", 0.2028, 0.0823, 0.726], ["Sn", 0.207, 0.2563, 0.7045], ["O", 0.4318, 0.6068, 0.781], ["O", 0.9928, 0.003, 0.8301], ["O", 0.9942, 0.0019, 0.6734], ["La", 0.1907, 0.6122, 0.8423], ["O", 0.5342, 0.8283, 0.7276], ["O", 0.5076, 0.4869, 0.8922], ["O", 0.1109, 0.2186, 0.9087], ["O", 0.1584, 0.3418, 0.9624], ["O", 0.2578, 0.756, 0.7988], ["O", 0.2488, 0.9202, 0.9112], ["O", 0.8075, 0.707, 0.7862], ["O", 0.496, 0.4917, 0.9618], ["O", 0.8489, 0.6769, 0.9621], ["O", 0.7806, 0.4588, 0.7401], ["Sn", 0.5691, 0.9009, 0.8657], ["Sn", 0.0358, 0.8996, 0.7075], ["O", 0.006, 0.9322, 0.9051], ["O", 0.3249, 0.6681, 0.6737], ["O", 0.2803, 0.8195, 0.7344], ["Sn", 0.1628, 0.6781, 0.7003], ["La", 0.7689, 0.0053, 0.7081], ["La", 0.0022, 0.6857, 0.9243], ["O", 0.2652, 0.2665, 0.7812], ["O", 0.6693, 0.338, 0.962], ["O", 0.3185, 0.4617, 0.7229], ["O", 0.5069, 0.5099, 0.6725], ["Sn", 0.2885, 0.0934, 0.785], ["O", 0.0032, 0.5058, 0.6745], ["O", 0.9787, 0.5621, 0.7949], ["O", 0.7624, 0.9147, 0.8767], ["Sn", 0.1113, 0.7189, 0.766], ["O", 0.9847, 0.3317, 0.8375], ["O", 0.8234, 0.6617, 0.675], ["O", 0.7243, 0.1844, 0.7281], ["O", 0.0576, 0.5269, 0.8943]]}, "structure_after_r2scan": {"lattice_angstrom": [[9.228, 5.328, 0.0], [-9.228, 5.328, 0.0], [0.0, 0.0, 43.178]], "sites_fractional": [["Si", 0.9985, 0.4973, 0.6343], ["Si", 0.1658, 0.8352, 0.6345], ["Si", 0.9976, 0.9981, 0.6354], ["Si", 0.1664, 0.3339, 0.6336], ["Si", 0.3321, 0.6676, 0.634], ["Si", 0.33, 0.1677, 0.6351], ["Si", 0.5009, 0.5012, 0.6341], ["Si", 0.6612, 0.8286, 0.6344], ["Si", 0.5005, 0.0013, 0.6361], ["Si", 0.6647, 0.3341, 0.6359], ["Si", 0.831, 0.6656, 0.6359], ["Si", 0.8355, 0.1701, 0.6343], ["C", 0.165, 0.6671, 0.6208], ["C", 0.3326, 0.0009, 0.6209], ["C", 0.1632, 0.1651, 0.62], ["C", 0.3343, 0.5021, 0.6201], ["C", 0.4978, 0.8334, 0.6202], ["C", 0.4988, 0.3334, 0.6205], ["C", 0.6671, 0.6661, 0.6197], ["C", 0.8306, 0.9984, 0.6212], ["C", 0.6668, 0.1687, 0.6209], ["C", 0.8323, 0.4998, 0.6211], ["C", 0.9981, 0.8322, 0.6209], ["C", 0.0007, 0.3348, 0.6192], ["Si", 0.1665, 0.6668, 0.5765], ["Si", 0.3333, 0.0003, 0.5769], ["Si", 0.1657, 0.1659, 0.5765], ["Si", 0.334, 0.5006, 0.5763], ["Si", 0.4995, 0.8334, 0.5765], ["Si", 0.4999, 0.3332, 0.5767], ["Si", 0.667, 0.6665, 0.5763], ["Si", 0.8328, 0.9995, 0.5769], ["Si", 0.6665, 0.1673, 0.5769], ["Si", 0.8328, 0.4997, 0.5768], ["Si", 0.9994, 0.833, 0.5767], ["Si", 0.9999, 0.3335, 0.576], ["C", 0.1667, 0.5, 0.5619], ["C", 0.3333, 0.8333, 0.5619], ["C", 0.1667, 1.0, 0.5619], ["C", 0.3333, 0.3333, 0.5619], ["C", 0.5, 0.6667, 0.5619], ["C", 0.5, 0.1667, 0.5619], ["C", 0.6667, 0.5, 0.5619], ["C", 0.8333, 0.8333, 0.5619], ["C", 0.6667, 1.0, 0.5619], ["C", 0.8333, 0.3333, 0.5619], ["C", 0.0, 0.6667, 0.5619], ["C", 0.0, 0.1667, 0.5619], ["Si", 0.1667, 0.5, 0.5181], ["Si", 0.3333, 0.8333, 0.5181], ["Si", 0.1667, 1.0, 0.5181], ["Si", 0.3333, 0.3333, 0.5181], ["Si", 0.5, 0.6667, 0.5181], ["Si", 0.5, 0.1667, 0.5181], ["Si", 0.6667, 0.5, 0.5181], ["Si", 0.8333, 0.8333, 0.5181], ["Si", 0.6667, 1.0, 0.5181], ["Si", 0.8333, 0.3333, 0.5181], ["Si", 0.0, 0.6667, 0.5181], ["Si", 0.0, 0.1667, 0.5181], ["C", 0.1667, 0.6667, 0.5034], ["C", 0.3333, 0.0, 0.5034], ["C", 0.1667, 0.1667, 0.5034], ["C", 0.3333, 0.5, 0.5034], ["C", 0.5, 0.8333, 0.5034], ["C", 0.5, 0.3333, 0.5034], ["C", 0.6667, 0.6667, 0.5034], ["C", 0.8333, 0.0, 0.5034], ["C", 0.6667, 0.1667, 0.5034], ["C", 0.8333, 0.5, 0.5034], ["C", 0.0, 0.8333, 0.5034], ["C", 0.0, 0.3333, 0.5034], ["Si", 0.1667, 0.6667, 0.4597], ["Si", 0.3333, 0.0, 0.4597], ["Si", 0.1667, 0.1667, 0.4597], ["Si", 0.3333, 0.5, 0.4597], ["Si", 0.5, 0.8333, 0.4597], ["Si", 0.5, 0.3333, 0.4597], ["Si", 0.6667, 0.6667, 0.4597], ["Si", 0.8333, 0.0, 0.4597], ["Si", 0.6667, 0.1667, 0.4597], ["Si", 0.8333, 0.5, 0.4597], ["Si", 0.0, 0.8333, 0.4597], ["Si", 0.0, 0.3333, 0.4597], ["C", 1.0, 0.5, 0.4453], ["C", 0.1667, 0.8333, 0.4453], ["C", 0.0, 0.0, 0.4453], ["C", 0.1667, 0.3333, 0.4453], ["C", 0.3333, 0.6667, 0.4453], ["C", 0.3333, 0.1667, 0.4453], ["C", 0.5, 0.5, 0.4453], ["C", 0.6667, 0.8333, 0.4453], ["C", 0.5, 1.0, 0.4453], ["C", 0.6667, 0.3333, 0.4453], ["C", 0.8333, 0.6667, 0.4453], ["C", 0.8333, 0.1667, 0.4453], ["Si", 1.0, 0.5, 0.4014], ["Si", 0.1667, 0.8333, 0.4014], ["Si", 0.0, 0.0, 0.4014], ["Si", 0.1667, 0.3333, 0.4014], ["Si", 0.3333, 0.6667, 0.4014], ["Si", 0.3333, 0.1667, 0.4014], ["Si", 0.5, 0.5, 0.4014], ["Si", 0.6667, 0.8333, 0.4014], ["Si", 0.5, 1.0, 0.4014], ["Si", 0.6667, 0.3333, 0.4014], ["Si", 0.8333, 0.6667, 0.4014], ["Si", 0.8333, 0.1667, 0.4014], ["C", 0.1667, 0.6667, 0.3868], ["C", 0.3333, 0.0, 0.3868], ["C", 0.1667, 0.1667, 0.3868], ["C", 0.3333, 0.5, 0.3868], ["C", 0.5, 0.8333, 0.3868], ["C", 0.5, 0.3333, 0.3868], ["C", 0.6667, 0.6667, 0.3868], ["C", 0.8333, 0.0, 0.3868], ["C", 0.6667, 0.1667, 0.3868], ["C", 0.8333, 0.5, 0.3868], ["C", 0.0, 0.8333, 0.3868], ["C", 0.0, 0.3333, 0.3868], ["H", 0.1667, 0.6667, 0.362], ["H", 0.3333, 0.0, 0.362], ["H", 0.1667, 0.1667, 0.362], ["H", 0.3333, 0.5, 0.362], ["H", 0.5, 0.8333, 0.362], ["H", 0.5, 0.3333, 0.362], ["H", 0.6667, 0.6667, 0.362], ["H", 0.8333, 0.0, 0.362], ["H", 0.6667, 0.1667, 0.362], ["H", 0.8333, 0.5, 0.362], ["H", 0.0, 0.8333, 0.362], ["H", 0.0, 0.3333, 0.362], ["Si", 0.9996, 0.4942, 0.9981], ["Si", 0.1701, 0.8337, 0.0004], ["Si", 0.0062, 1.0, 0.0007], ["Si", 0.1642, 0.3326, 0.0002], ["Si", 0.3329, 0.6676, 0.0003], ["Si", 0.3328, 0.1651, 0.9987], ["Si", 0.5, 0.4982, 0.9995], ["Si", 0.6608, 0.8245, 0.9987], ["Si", 0.5017, 0.0033, 0.0026], ["Si", 0.6683, 0.3337, 0.9994], ["Si", 0.8376, 0.6673, 0.9985], ["Si", 0.8307, 0.1647, 0.001], ["C", 0.1651, 0.6634, 0.0136], ["C", 0.3339, 0.0007, 0.0152], ["C", 0.1692, 0.1685, 0.0146], ["C", 0.3337, 0.5008, 0.0139], ["C", 0.5, 0.8332, 0.0145], ["C", 0.4999, 0.3318, 0.0133], ["C", 0.6673, 0.6641, 0.0138], ["C", 0.832, 0.9953, 0.0126], ["C", 0.6676, 0.1681, 0.0156], ["C", 0.8355, 0.4992, 0.0135], ["C", 0.0032, 0.8332, 0.0148], ["C", 0.9979, 0.3306, 0.0148], ["Si", 0.1658, 0.6656, 0.0579], ["Si", 0.333, 0.0004, 0.0585], ["Si", 0.1675, 0.1671, 0.0582], ["Si", 0.3334, 0.5003, 0.058], ["Si", 0.5, 0.8329, 0.0584], ["Si", 0.4999, 0.333, 0.0577], ["Si", 0.667, 0.6662, 0.0578], ["Si", 0.8328, 0.9985, 0.0577], ["Si", 0.6671, 0.1676, 0.0588], ["Si", 0.834, 0.4998, 0.0576], ["Si", 0.0007, 0.8331, 0.0582], ["Si", 0.9994, 0.3331, 0.0583], ["C", 0.1667, 0.5, 0.0728], ["C", 0.3333, 0.8333, 0.0728], ["C", 0.1667, 1.0, 0.0728], ["C", 0.3333, 0.3333, 0.0728], ["C", 0.5, 0.6667, 0.0728], ["C", 0.5, 0.1667, 0.0728], ["C", 0.6667, 0.5, 0.0728], ["C", 0.8333, 0.8333, 0.0728], ["C", 0.6667, 1.0, 0.0728], ["C", 0.8333, 0.3333, 0.0728], ["C", 0.0, 0.6667, 0.0728], ["C", 0.0, 0.1667, 0.0728], ["Si", 0.1667, 0.5, 0.1166], ["Si", 0.3333, 0.8333, 0.1166], ["Si", 0.1667, 1.0, 0.1166], ["Si", 0.3333, 0.3333, 0.1166], ["Si", 0.5, 0.6667, 0.1166], ["Si", 0.5, 0.1667, 0.1166], ["Si", 0.6667, 0.5, 0.1166], ["Si", 0.8333, 0.8333, 0.1166], ["Si", 0.6667, 1.0, 0.1166], ["Si", 0.8333, 0.3333, 0.1166], ["Si", 0.0, 0.6667, 0.1166], ["Si", 0.0, 0.1667, 0.1166], ["C", 0.1667, 0.6667, 0.1312], ["C", 0.3333, 0.0, 0.1312], ["C", 0.1667, 0.1667, 0.1312], ["C", 0.3333, 0.5, 0.1312], ["C", 0.5, 0.8333, 0.1312], ["C", 0.5, 0.3333, 0.1312], ["C", 0.6667, 0.6667, 0.1312], ["C", 0.8333, 0.0, 0.1312], ["C", 0.6667, 0.1667, 0.1312], ["C", 0.8333, 0.5, 0.1312], ["C", 0.0, 0.8333, 0.1312], ["C", 0.0, 0.3333, 0.1312], ["Si", 0.1667, 0.6667, 0.175], ["Si", 0.3333, 0.0, 0.175], ["Si", 0.1667, 0.1667, 0.175], ["Si", 0.3333, 0.5, 0.175], ["Si", 0.5, 0.8333, 0.175], ["Si", 0.5, 0.3333, 0.175], ["Si", 0.6667, 0.6667, 0.175], ["Si", 0.8333, 0.0, 0.175], ["Si", 0.6667, 0.1667, 0.175], ["Si", 0.8333, 0.5, 0.175], ["Si", 0.0, 0.8333, 0.175], ["Si", 0.0, 0.3333, 0.175], ["C", 1.0, 0.5, 0.1894], ["C", 0.1667, 0.8333, 0.1894], ["C", 0.0, 0.0, 0.1894], ["C", 0.1667, 0.3333, 0.1894], ["C", 0.3333, 0.6667, 0.1894], ["C", 0.3333, 0.1667, 0.1894], ["C", 0.5, 0.5, 0.1894], ["C", 0.6667, 0.8333, 0.1894], ["C", 0.5, 1.0, 0.1894], ["C", 0.6667, 0.3333, 0.1894], ["C", 0.8333, 0.6667, 0.1894], ["C", 0.8333, 0.1667, 0.1894], ["Si", 1.0, 0.5, 0.2333], ["Si", 0.1667, 0.8333, 0.2333], ["Si", 0.0, 0.0, 0.2333], ["Si", 0.1667, 0.3333, 0.2333], ["Si", 0.3333, 0.6667, 0.2333], ["Si", 0.3333, 0.1667, 0.2333], ["Si", 0.5, 0.5, 0.2333], ["Si", 0.6667, 0.8333, 0.2333], ["Si", 0.5, 1.0, 0.2333], ["Si", 0.6667, 0.3333, 0.2333], ["Si", 0.8333, 0.6667, 0.2333], ["Si", 0.8333, 0.1667, 0.2333], ["C", 0.1667, 0.6667, 0.2479], ["C", 0.3333, 0.0, 0.2479], ["C", 0.1667, 0.1667, 0.2479], ["C", 0.3333, 0.5, 0.2479], ["C", 0.5, 0.8333, 0.2479], ["C", 0.5, 0.3333, 0.2479], ["C", 0.6667, 0.6667, 0.2479], ["C", 0.8333, 0.0, 0.2479], ["C", 0.6667, 0.1667, 0.2479], ["C", 0.8333, 0.5, 0.2479], ["C", 0.0, 0.8333, 0.2479], ["C", 0.0, 0.3333, 0.2479], ["H", 0.1667, 0.6667, 0.2726], ["H", 0.3333, 0.0, 0.2726], ["H", 0.1667, 0.1667, 0.2726], ["H", 0.3333, 0.5, 0.2726], ["H", 0.5, 0.8333, 0.2726], ["H", 0.5, 0.3333, 0.2726], ["H", 0.6667, 0.6667, 0.2726], ["H", 0.8333, 0.0, 0.2726], ["H", 0.6667, 0.1667, 0.2726], ["H", 0.8333, 0.5, 0.2726], ["H", 0.0, 0.8333, 0.2726], ["H", 0.0, 0.3333, 0.2726], ["Sn", 0.0702, 0.3721, 0.926], ["Sn", 0.2491, 0.9606, 0.859], ["O", 0.6119, 0.6135, 0.7299], ["O", 0.2486, 0.0907, 0.8243], ["O", 0.8697, 0.2171, 0.907], ["O", 0.7026, 0.6419, 0.8455], ["O", 0.663, 0.3431, 0.6745], ["Sn", 0.7563, 0.4759, 0.7861], ["O", 0.0218, 0.0054, 0.9629], ["O", 0.0809, 0.5046, 0.7317], ["O", 0.6393, 0.8059, 0.9599], ["O", 0.5122, 0.0185, 0.9645], ["O", 0.571, 0.0211, 0.9087], ["O", 0.1569, 0.8268, 0.6736], ["O", 0.8923, 0.8806, 0.7359], ["O", 0.3227, 0.1705, 0.6727], ["O", 0.5588, 0.4446, 0.795], ["O", 0.7505, 0.3978, 0.836], ["Sn", 0.102, 0.1885, 0.8207], ["La", 0.8382, 0.9824, 0.9287], ["O", 0.7086, 0.3241, 0.8941], ["Sn", 0.4328, 0.4451, 0.7581], ["Sn", 0.1803, 0.0437, 0.9298], ["O", 0.8118, 0.6359, 0.895], ["O", 0.4417, 0.0691, 0.7689], ["Sn", 0.9589, 0.3248, 0.708], ["O", 0.3411, 0.6807, 0.9608], ["Sn", 0.6725, 0.4685, 0.871], ["O", 0.5044, 0.0038, 0.6732], ["O", 0.0047, 0.108, 0.7815], ["O", 0.3075, 0.1357, 0.8889], ["O", 0.0582, 0.7809, 0.8572], ["O", 0.1699, 0.3416, 0.6709], ["Sn", 0.6906, 0.203, 0.9326], ["Sn", 0.8853, 0.813, 0.8658], ["O", 0.9996, 0.6938, 0.7237], ["O", 0.3804, 0.8856, 0.8517], ["O", 0.0421, 0.2012, 0.7205], ["O", 0.3316, 0.1589, 0.9605], ["Sn", 0.6775, 0.5046, 0.7029], ["La", 0.524, 0.1403, 0.7152], ["O", 0.0919, 0.8735, 0.7794], ["O", 0.446, 0.3178, 0.724], ["Sn", 0.4656, 0.6161, 0.9332], ["O", 0.2654, 0.3595, 0.8436], ["Sn", 0.3862, 0.8702, 0.9339], ["O", 0.1895, 0.8412, 0.9623], ["O", 0.4483, 0.7559, 0.9048], ["O", 0.8186, 0.161, 0.9629], ["Sn", 0.4824, 0.6593, 0.7019], ["Sn", 0.8352, 0.2828, 0.8614], ["Sn", 0.6031, 0.6633, 0.8092], ["O", 0.6946, 0.0888, 0.846], ["Sn", 0.904, 0.8952, 0.7831], ["O", 0.2818, 0.4802, 0.9091], ["La", 0.469, 0.8573, 0.7785], ["O", 0.8514, 0.1816, 0.6716], ["O", 0.7002, 0.8643, 0.7904], ["O", 0.6448, 0.8098, 0.6721], ["O", 0.4884, 0.7265, 0.8382], ["O", 0.0054, 0.4841, 0.9593], ["Sn", 0.2989, 0.3207, 0.8864], ["O", 0.2086, 0.0583, 0.7269], ["Sn", 0.241, 0.2575, 0.7041], ["O", 0.4257, 0.5976, 0.7834], ["O", 0.9523, 0.9672, 0.8332], ["O", 0.9919, 0.9874, 0.6738], ["La", 0.2157, 0.5843, 0.8428], ["O", 0.5391, 0.833, 0.7284], ["O", 0.506, 0.4582, 0.8939], ["O", 0.1136, 0.1973, 0.9105], ["O", 0.1585, 0.3359, 0.9629], ["O", 0.2372, 0.7087, 0.7993], ["O", 0.2451, 0.8914, 0.9078], ["O", 0.7988, 0.6821, 0.7894], ["O", 0.4939, 0.4921, 0.9614], ["O", 0.8541, 0.6765, 0.9618], ["O", 0.7246, 0.4233, 0.7403], ["Sn", 0.572, 0.902, 0.8671], ["Sn", 0.0385, 0.8838, 0.7069], ["O", 0.9994, 0.9066, 0.9067], ["O", 0.3255, 0.6676, 0.6735], ["O", 0.272, 0.7899, 0.7367], ["Sn", 0.1607, 0.666, 0.7002], ["La", 0.7806, 0.9888, 0.7114], ["La", 0.9998, 0.6656, 0.9237], ["O", 0.2739, 0.2676, 0.7788], ["O", 0.6708, 0.3319, 0.9614], ["O", 0.321, 0.4745, 0.7225], ["O", 0.5092, 0.51, 0.6726], ["Sn", 0.2636, 0.0763, 0.7751], ["O", 0.0067, 0.4958, 0.673], ["O", 0.9541, 0.518, 0.7901], ["O", 0.7379, 0.8724, 0.8828], ["Sn", 0.0971, 0.6851, 0.766], ["O", 0.0088, 0.3126, 0.8374], ["O", 0.8282, 0.6647, 0.6745], ["O", 0.766, 0.1913, 0.7276], ["O", 0.042, 0.4898, 0.8913]]}, "definitions": "The barrier for holes is the channel's valence edge less the insulator's, and that for electrons is the insulator's conduction edge less the channel's. By our own rule, the glass's valence edge passes over one filled level for every 20 anions, which in oxides usually puts it 0.2 to 0.7 eV under the highest, and with nitrogen can put it further. Its conduction edge passes over up to as many empty levels that are spread over fewer than ten atoms.", "run_times": ["r²SCAN and HSE06 on the channel's crystal (8 atoms): 8 s on 16 vCPUs (Intel Xeon).", "melt, quench and vibrations of the glass with PET-MAD, 6 runs (116 atoms): 1,493 to 1,889 s each on 4 vCPUs (AMD EPYC, Intel Xeon).", "r²SCAN relaxation of the glass in the DFT code, 6 runs (116 atoms): 153 to 797 s each on 16 vCPUs (AMD EPYC, Intel Xeon).", "levels of the glass in the DFT code, once with HSE06 and twice with dielectric-dependent PBE0, 6 runs (116 atoms): 384 to 1,039 s each on 16 vCPUs (AMD EPYC, Intel Xeon).", "melt and quench of the insulator on the channel with PET-MAD, 10 runs (267 atoms): 679 to 1,746 s each on 16 vCPUs (AMD EPYC, Intel Xeon).", "r²SCAN relaxation of the stack in the DFT code, 10 runs (363 atoms): 185 to 957 s each on 16 vCPUs (AMD EPYC, Intel Xeon)."]}